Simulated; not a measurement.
{"formula": "MgVSiO5", "space_group": "Cc", "property": "a calculation that gave no result", "of": {"calculation": "magnetocrystalline anisotropy", "settings": {"functional": "r2SCAN", "self-consistent": false}}, "method": {"name": "magnetocrystalline anisotropy, for the crystal as relaxed in r²SCAN+U (U = 1 eV on V)", "program": "dft"}, "notes": ["The remaining notes are on the crystal's structure and ground state.", "r²SCAN+U can choose the wrong magnetic order, or give one to a crystal that really has none.", "A U can give moments to a compound with one d electron that really has none, as it does the metal SrVO₃, and VO₂, whose ions really pair."], "caution": "The crystal's structure or ground state is in some doubt; see the notes after the results.", "structure": {"cell": {"a": 6.04, "b": 8.454, "c": 7.012, "beta": 112.55}, "sites": [["Mg", "4a", 0, 0.1711, 0], ["V", "4a", 0.0109, 0.4819, 0.3189], ["Si", "4a", 0.0126, 0.1903, 0.5923], ["O", "4a", 0.0037, 0.4148, 0.0903], ["O", "4a", 0.1538, 0.3015, 0.4869], ["O", "4a", 0.1954, 0.0948, 0.7919], ["O", "4a", 0.347, 0.442, 0.9335], ["O", "4a", 0.3664, 0.1985, 0.2003]], "relaxed_in": "r²SCAN+U (U = 1 eV on V)", "starting_structure": "a calculated one from the Alexandria database"}, "ground_state": {"method": "r²SCAN+U", "program": "dft", "energy_above_hull_meV_per_atom": 56, "magnetic_order": "ferromagnetic", "kind_of_order_is_decided_in_this_method": false}, "notes_on_the_results": {"notes": ["The anisotropy is not settled, since second variation couldn't be solved, and self-consistent runs alone aren't made for an order of so low a symmetry. The finest k-mesh has 96 points, with a smearing of 0.05 eV.", "The remaining notes are on the crystal's structure and ground state.", "The crystal's relaxation moved far from the starting structure.", "Another structure of this formula, one from the Materials Project in space group P1, lies 10 meV per atom below the crystal.", "The magnetic order is undecided, since the lowest states are too close to rank with confidence.", "The gap depends on the order: in r²SCAN+U and on the same k-points, another state, with opposed spins and no net moment, has a gap that is 0.19 eV wider."]}, "run_times": {"this_calculation": ["r²SCAN single point with force-theorem magnetic anisotropy, stopped by an error (16 atoms, 63 k-points, spin-polarised): 32 s on 16 vCPUs (AMD EPYC).", "r²SCAN single point, 2 runs (16 atoms, spin-polarised): 41 s (63 k-points) and 60 s (96 k-points) on 4 vCPUs (AMD EPYC).", "pymatgen, Ewald sums of magnetic dipoles: 1 s on 4 vCPUs (Intel Xeon).", "Together these used 15 vCPU-minutes."]}}